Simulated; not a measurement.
{"formula": "ZrMn6GaSn5", "space_group": "P-6m2", "property": "surface energy and work function", "of": {"face": "(1 0 -1 0)", "terminations": ["ZrMn2Sn2, with GaSn at 1.59 Å beneath it as cut", "2 Sn, with 4 Mn at 0.80 Å beneath it as cut"]}, "method": {"name": "r²SCAN on a slab", "program": "dft", "known_error": "In our r²SCAN tests on four faces of Fe and Ni, work functions were 0.25 to 1.0 eV too low, and Fe's mean surface energy matched measurement; other magnets' are untested."}, "notes": ["Those differ slightly, which adds to the error of any difference between the runs, and can by itself fail a check.", "The slab was started in the crystal's magnetic order, and no other was tried at the face.", "The surface stress is rough: in our test on one face of a metal, it went from 0.8 to 1.9 N/m with the mesh and the thickness.", "The moments are sizes, for each element's outermost atoms, however deep those lie. Each is within a sphere whose radius is about 0.4 of its atom's shortest bond, so a change in that bond at the face changes the value by that alone.", "The slab's two sides differ, so its energy and stress are their means, and any pair of numbers is in the order of the terminations.", "The slab is bare and stoichiometric. A learned potential (PET-OMat) chose its cut and starting positions, from which r²SCAN relaxed it, with its middle held. A reconstruction may have been missed, and no other thickness was tried.", "The values leave out spin–orbit coupling.", "The remaining notes are on the crystal's structure and ground state.", "r²SCAN puts grey tin, the reference for Sn, about 0.1 eV per atom too far below white tin, the metal (against the real difference in Mehl et al., arXiv:2010.07168). So a metal's formation energy can be about 0.1 eV too high for each Sn atom, as our fit to measured intermetallics also finds, with a wide scatter. That changes its energy above the hull only where elemental Sn is a competing phase.", "r²SCAN can give a metal moments that are too large, or that the real one lacks, and can choose the wrong order.", "r²SCAN's large moments on Mn made several metals' volumes over 5% too large in our tests."], "caution": "The crystal's structure or ground state is in some doubt; see the notes after the results.", "values": {"mean_surface_energy_J_per_m2": 1.04, "work_function_eV": [4.24, 4.47], "mean_tensile_surface_stress_averaged_over_directions_N_per_m": 1.3, "outer_atoms_move_out_from_slab_middle_A": [{"Zr": -0.35, "Sn": 0.19, "Mn": 0.12}, {"Sn": 0.16}], "moment_within_spheres_of_topmost_atoms_μB": [{"Mn": 4.06}, {"Mn": 3.82}], "their_moment_within_spheres_in_the_crystal_μB": [{"Mn": 3.52}, {"Mn": 3.52}]}, "structure": {"cell": {"a": 5.506, "c": 8.987}, "sites": [["Zr", "1a", 0, 0, 0], ["Mn", "6n", 0.4966, 0.5034, 0.2395], ["Ga", "1c", "1/3", "2/3", 0], ["Sn", "1d", "1/3", "2/3", 0.5], ["Sn", "1e", "2/3", "1/3", 0], ["Sn", "1f", "2/3", "1/3", 0.5], ["Sn", "2g", 0, 0, 0.3302]], "relaxed_in": "r²SCAN", "starting_structure": "a calculated one from the Materials Project", "slab": {"atoms": 78, "thickness_A": 14.3, "surface_cell": {"a": 10.53, "b": 10.53, "gamma": 117.1}}}, "ground_state": {"method": "r²SCAN", "program": "dft", "energy_above_hull_meV_per_atom": 18, "magnetic_order": "antiferromagnetic"}, "notes_on_the_results": {"notes": ["The cut breaks 16.2 Mn–Sn (2.71 to 2.87 Å), 14.2 Sn–Sn (3.15 to 3.56 Å), 8.1 Mn–Mn (2.80 to 2.82 Å), 4.0 Zr–Mn (3.44 Å), 4.0 Zr–Sn (3.17 to 3.21 Å), 2.0 Ga–Sn (3.25 Å) and 2.0 Zr–Ga (3.15 Å) bonds per nm², for the two new faces together.", "The remaining notes are on the crystal's structure and ground state.", "In its magnetic order, a distortion strains the crystal by up to 0.4% and shifts atoms by up to 0.08 Å, which is averaged out in the structure that is given."]}, "run_times": {"this_property": ["The learned potential PET-OMat, first guess at the structure, which DFT may not use (26 atoms): 16 s on 4 vCPUs (AMD EPYC).", "The learned potential PET-OMat, screening and relaxations of candidate slabs, 3 runs (at most 96 atoms): from 30 s (1 face) to 70 s (6 faces) on 16 vCPUs (Intel Xeon), summing to 2.5 min.", "r²SCAN relaxation in a fixed cell, 4 runs (spin-polarised, cell with vacuum): from 3.9 min to 8.1 min (both of those: 52 atoms, 28 k-points, 5 steps) on 16 vCPUs (AMD EPYC), summing to 27 min.", "r²SCAN single point (52 atoms, 60 k-points, spin-polarised, cell with vacuum): 62 s on one H100 GPU.", "r²SCAN single point, 4 runs (spin-polarised): from 3.7 min (52 atoms, 60 k-points, cell with vacuum) to 9.5 min (78 atoms, 36 k-points, cell with vacuum) on 32 vCPUs, summing to 24 min.", "r²SCAN single point (52 atoms, 60 k-points, spin-polarised, cell with vacuum): 6.2 min on 16 vCPUs (AMD EPYC).", "r²SCAN single point (26 atoms, 504 k-points, spin-polarised): 11 s on one H100 GPU.", "Together these used 22 vCPU-hours and 73 s of an H100.", "These runs were for 4 cuts of its faces together."]}}